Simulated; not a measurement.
{"formula": "Pd12Pt3In", "space_group": "P4/mmm", "property": "Bader charges", "method": {"name": "r²SCAN, with Bader's analysis of the density", "program": "our DFT code", "known_error": "In our tests on over 100 crystals, our DFT code's and VASP's mean charges of an element differed by 0.01 e in the median, and by about 0.3 e at most, in perchlorates, where our DFT code's match a calculation with all the electrons."}, "notes": ["Sites are numbered by element in the order of the structure's list, and are given only where an element's atoms differ by 0.05 e or more.", "A Bader charge is not an oxidation state: in a salt it's usually smaller, and in an alloy it also counts how the atoms share the space.", "Our own script averages the atoms' charges, and gives any maximum of the density on a bond between two like atoms of a non-metal or metalloid to those atoms.", "Electrons between the atoms, as in an electride, count as an atom's unless the density has a maximum there.", "The values leave out spin–orbit coupling.", "The remaining notes are on the crystal's structure and ground state.", "The magnetic orders were compared without spin–orbit coupling, which is strong on Pt, and can change which is lowest."], "caution": "The crystal's structure or ground state is in some doubt; see the notes after the results.", "values": {"mean_charges_e": {"Pd": -0.02, "Pt": -0.23, "In": 0.87}, "charges_of_unlike_sites_e": {"Pd1": 0.08, "Pd2": -0.27, "Pd3": 0.05, "Pd4": 0.08, "Pd5": -0.11}, "mean_basin_volumes_Å3": {"Pd": 14.9, "Pt": 17.0, "In": 14.2}}, "structure": {"cell": {"a": 3.93, "c": 15.773}, "sites": [["Pd", "1a", 0, 0, 0], ["Pd", "1b", 0, 0, 0.5], ["Pd", "2g", 0, 0, 0.2475], ["Pd", "4i", 0, 0.5, 0.1231], ["Pd", "4i", 0, 0.5, 0.3717], ["Pt", "1c", 0.5, 0.5, 0], ["Pt", "2h", 0.5, 0.5, 0.2458], ["In", "1d", 0.5, 0.5, 0.5]], "relaxed_in": "r²SCAN", "starting_structure": "a calculated one from the Alexandria database"}, "ground_state": {"method": "r²SCAN", "program": "our DFT code", "energy_above_hull_meV_per_atom": 12, "magnetic_order": "ferromagnetic", "kind_of_order_is_decided_in_this_method": false}, "notes_on_the_results": {"notes": ["The remaining notes are on the crystal's structure and ground state.", "The magnetic order is undecided, since the lowest states are too close to rank with confidence. DFT often gives a metal weak moments that the real one lacks, so this one's may not be real.", "Spin–orbit coupling takes the ground state's largest spin moment from 0.34 to 0.06 μB."]}, "run_times": {"this_property": ["Our DFT code, r²SCAN single point with Bader charges (16 atoms, 1,152 k-points, spin-polarised): 89 s on 16 vCPUs (AMD EPYC)."]}}